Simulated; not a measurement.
{"formula": "CaNiSi2O6", "space_group": "C2/c", "property": "effective masses", "method": {"name": "r²SCAN+U without spin–orbit coupling or phonons, as the bare bands' conductivity masses, averaged over each edge's carriers at 300 K", "program": "The DFT code and BoltzTraP2 26.3.1"}, "notes": ["A carrier's mass is the harmonic mean over directions.", "The distance to the next band is the least at one k-point, among the states within 0.1 eV of the edge.", "The moments are held in their order, which a real crystal may have lost at 300 K. Another order, even of nearly the same energy, can halve or double a heavy mass.", "Values are capped at 50 mₑ. A heavier mass is only rough, and the interpolation's noise can make it far too light.", "These masses can depend strongly on the U, and with the same U two codes differed by a quarter in one of our tests. Real carriers in such a crystal may hop as small polarons, which are left out.", "The remaining notes are on the crystal's structure and ground state.", "In our tests on oxides of divalent Mn or Ni, the gap in r²SCAN with a U was mostly too narrow, by up to 1.8 eV.", "r²SCAN+U can choose the wrong magnetic order, or give one to a crystal that really has none."], "caution": "Some of these results are doubtful; see the notes after them.", "structure": {"cell": {"a": 9.764, "b": 8.89, "c": 5.24, "beta": 105.92}, "sites": [["Ca", "4e", 0, 0.2024, 0.25], ["Ni", "4e", 0, 0.5908, 0.25], ["Si", "8f", 0.2128, 0.0931, 0.7719], ["O", "8f", 0.1161, 0.413, 0.143], ["O", "8f", 0.1396, 0.2511, 0.6799], ["O", "8f", 0.1486, 0.0187, 0.0067]], "relaxed_in": "r²SCAN+U (U = 2.4 eV on Ni)", "starting_structure": "a measured one from the Crystallography Open Database"}, "values": {"electron_mass_mₑ": 37, "electron_masses_by_direction_mₑ": {"along b": 23, "along a": 35, "normal to the ab plane": "over 50"}, "electron_density_of_states_mass_mₑ": 17, "effective_density_of_conduction_states_at_300_K_per_cm3": 1.7e+21, "distance_to_the_next_conduction_band_of_its_spin_eV": 0.0, "hole_mass_mₑ": 6.1, "hole_masses_by_direction_mₑ": {"at 4° from c": 4.6, "along b": 5.3, "at 4° from the normal to the bc plane": 12}, "hole_density_of_states_mass_mₑ": 7.3, "effective_density_of_valence_states_at_300_K_per_cm3": 4.9e+20, "distance_to_the_next_valence_band_of_its_spin_eV": 0.0}, "ground_state": {"method": "r²SCAN+U", "program": "dft", "energy_above_hull_meV_per_atom": 0, "magnetic_order": "antiferromagnetic"}, "notes_on_the_results": {"notes": ["Electrons: 22.9 mₑ along b, 34.9 along a and 110 normal to the ab plane, with a harmonic mean of 36.8. Their density-of-states mass, with all bands and valleys, is 16.7 mₑ. At the edge's own wavevector, the next band of its spin lies 0.06 eV higher. Among the states within 0.1 eV of the edge, that vertical distance falls to zero.", "The magnetic cell is twice as large as the crystal's primitive cell. That folds the bands, so the next band can be the same one, brought from another wavevector."], "on_the_method": {"known_error": "We have no test on magnets or on bands as narrow as its electrons' and holes', whose masses depend strongly on the functional and the U, and whose real carriers often hop as small polarons."}}, "run_times": {"this_property": ["r²SCAN+U single point with band energies, 8 runs (40 atoms, 84 k-points, spin-polarised): from 26 s (bands at 1 k-point) to 2.5 min (bands at 254 k-points) on 16 vCPUs (AMD EPYC), summing to 11 min.", "BoltzTraP2, band interpolation and Boltzmann transport (40 atoms, 24 bands, 352 irreducible k-points): 12 s on 4 vCPUs (Intel Xeon).", "Together these used 3.0 vCPU-hours."]}}